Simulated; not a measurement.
{"formula": "SrB2O4", "space_group": "Pbcn", "property": "Bader charges", "method": {"name": "r²SCAN, with Bader's analysis of the density", "program": "our DFT code", "known_error": "In our tests on over 100 crystals, our DFT code's and VASP's mean charges of an element differed by 0.01 e in the median, and by about 0.3 e at most, in perchlorates, where our DFT code's match a calculation with all the electrons."}, "notes": ["Sites are numbered by element in the order of the structure's list, and are given only where an element's atoms differ by 0.05 e or more.", "A Bader charge is not an oxidation state: in a salt it's usually smaller, and in an alloy it also counts how the atoms share the space.", "Our own script averages the atoms' charges, and gives any maximum of the density on a bond between two like atoms of a non-metal or metalloid to those atoms.", "The remaining notes are on the crystal's structure and ground state.", "A real form can lie above another if it is made at high pressure or temperature. DFT can also misrank two forms, as r²SCAN puts rutile above anatase, and hcp Co above bcc.", "The gap in r²SCAN is typically 20 to 30% too narrow, by our tests."], "structure": {"cell": {"a": 12.033, "b": 4.343, "c": 6.583}, "sites": [["Sr", "4c", 0, 0.2383, 0.25], ["B", "8d", 0.1943, 0.3307, 0.6261], ["O", "8d", 0.0909, 0.2364, 0.5944], ["O", "8d", 0.2112, 0.3502, 0.147]], "relaxed_in": "r²SCAN", "starting_structure": "a measured one from the Crystallography Open Database"}, "values": {"mean_charges_e": {"Sr": 1.68, "B": 2.42, "O": -1.63}, "charges_of_unlike_sites_e": {"O1": -1.6, "O2": -1.66}, "mean_basin_volumes_Å3": {"Sr": 16.7, "B": 1.6, "O": 16.5}}, "ground_state": {"method": "r²SCAN", "program": "our DFT code", "energy_above_hull_meV_per_atom": 7, "magnetic_order": "none"}, "notes_on_the_results": {"notes": ["The remaining notes are on the crystal's structure and ground state.", "The crystal lies 7 meV per atom above another structure of this formula, one built by analogy with a form of SrB₂S₄, in space group P2_1/c."]}, "run_times": {"this_property": ["Our DFT code, r²SCAN single point with Bader charges (28 atoms, 126 k-points): 16 s on 16 vCPUs (AMD EPYC)."]}}